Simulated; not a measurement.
{"title": "First ligand exchange, on α-cristobalite SiO₂(101) with 4.9 single silanols per nm²: SiCl₄ binds at O–H and loses Cl as HCl, helped by one H₂O from the gas, which passes the proton on", "sort": "first ligand exchange", "process": "Steps of this sort occur in a precursor's half-cycle of atomic layer deposition. These molecules and this surface are one of many combinations that were calculated for comparison, and need not be a working process.", "equation": "O–H* + SiCl₄ + H₂O → O–SiCl₃* + HCl + H₂O", "notation": "A star marks what is bound to the surface. Energies from the gas include the helping molecule's own adsorption.", "surface": "α-cristobalite SiO₂(101) with 4.9 single silanols per nm²", "molecules": ["SiCl₄, silicon tetrachloride", "H₂O, water", "HCl, hydrogen chloride"], "series": [{"series": "on α-cristobalite SiO₂(101) with 4.9 single silanols per nm²: MCl₄ binds at O–H and loses Cl as HCl, helped by one H₂O from the gas, which passes the proton on", "what_changes": "the central atom M", "here": "Si"}, {"series": "on α-cristobalite SiO₂(101) with 4.9 single silanols per nm²: SiL₄ binds at O–H and loses L as HL, helped by one H₂O from the gas, which passes the proton on", "what_changes": "the ligand L", "here": "Cl"}, {"series": "on α-cristobalite SiO₂(101) with 4.9 single silanols per nm²: a precursor of Si binds at O–H and loses Cl as HCl, helped by one H₂O from the gas, which passes the proton on", "what_changes": "the rest of the precursor", "here": "SiCl₄"}, {"series": "on α-cristobalite SiO₂(101) with 4.9 single silanols per nm²: SiCl₄ binds at O–H and loses Cl as HCl, with or without a helper, whose own adsorption counts in energies from the gas", "what_changes": "the helping molecule", "here": "one H₂O from the gas, which passes the proton on"}], "method": {"slab": "The slab was cut from the bulk crystal, with two sheets of tetrahedra. Its lowest layers are held at the bulk's places, and their cut bonds are capped with H. Its top was annealed with the learned potential PET-MAD-S 1.6, and r²SCAN+rVV10 then chose among several forms. The cell has r²SCAN+rVV10's own lattice constants. For this record DFT relaxed all but the 40 held atoms of the slab's 112 (Si₃₂H₁₆O₆₄), in a periodic cell of 12.86 by 12.86 Å at 99° (1.63 nm²) that is 25 Å high. Any DFT that went into making the slab beforehand, as for its lattice constants, was done in our DFT code, another plane-wave PAW code.", "dft": "Plane-wave PAW DFT in VASP 6.6.1, with a cutoff of 500 eV, the Γ point alone, Gaussian smearing of 0.01 eV and a dipole correction. Each gas is one molecule in a box, at the same cutoff. The PAW datasets are VASP's Cl_h, H_GW, O_GW_new and Si, whose projectors are applied in real space on slabs. Structures were converged on r²SCAN+rVV10's own forces, to 0.03 eV/Å unless a doubt says otherwise, by our optimiser, in which a learned potential only chooses the next point. Each energy is then a single point from a fresh start, with its total moment held at a whole number. Where a closed shell on a slab had orbitals that polarise easily, or a narrow gap, a start with opposed moments was tried too, and a triplet if that won, if the gap was narrow or, in r²SCAN+rVV10, if one atom had filled and empty levels close together. A molecule with a small gap was tried at other total moments. Other methods began from r²SCAN+rVV10's moments, and on a slab kept an open shell's total. The lowest state is given, and that search can miss a lower one. The values in HSE06-D3(BJ), rev-vdW-DF2 and RPBE are such single points on r²SCAN+rVV10's structures, and not those methods' own minima or saddles. RPBE has no dispersion term, so can put a state that dispersion binds, as it does a large adsorbed molecule, far too high. Short launches in RPBE start each run, seed its spins, and print the charges of r²SCAN+rVV10's orbitals, which they then hold still. Their energies and forces, of which VASP can warn, aren't used.", "search": "Paths were searched with the potential PET-MAD (PET-MAD-S 1.6, learned from r²SCAN without spin), with D3(BJ) added. From 4 choices of reacting atoms it relaxed 224 poses with the bonds half made, tried to climb from 33 of them to saddles, and drove the bonds from 20 other starts, and found 18 paths, repeats included. A second learned potential made 181 further searches for saddles and relaxed 200 poses of the adsorbed gas. The path that is given began as the second potential's proposal. 6 of the lowest paths were then tried in DFT. Each saddle has a negative curvature in DFT, and was followed down on both sides. A lower path, or another reaction altogether, may exist. Any barrier between the gas and the path's start wasn't searched for in DFT.", "clusters": "A value “on a cluster” is the slab's in HSE06-D3(BJ), plus the named method's less HSE06-D3(BJ)'s on H10Cl4O3Si3, which is cut from each structure around the reacting atoms, with H on its 6 cut bonds. A gas is its own cluster. Those runs are PySCF's, all-electron and scalar-relativistic (X2C), with density fitting and no counterpoise correction. The functionals are in x2c-TZVPPall with added diffuse functions, and the VV10 and rVV10 terms are evaluated on densities that were converged without them. CCSD(T) is on restricted Hartree–Fock orbitals in x2c-TZVPPall, with a frozen core, and without the empty natural orbitals that MP2 and HSE06 hardly fill. MP2 adds those orbitals and the step to x2c-QZVPPall with diffuse functions, without extrapolating. Whatever the cluster leaves out, such as most of a molecule's binding by dispersion, stays the hybrid's. As a test of the cut, the change from r²SCAN+rVV10 to HSE06-D3(BJ) in the barrier differs by 0.03 eV between cluster and slab, or 4% of that value. In six other cases, ωB97M-V's values on a cluster lay a mean 0.07 eV (6%) from its values on the whole slab in our DFT code, mostly binding more, and 0.19 eV (25%) for one adsorption.", "zero_point_terms": "They are harmonic, from the vibrations of 13 atoms at and around the reacting bonds, with all the others held. Each is for r²SCAN+rVV10's own states, and needn't suit a method whose value is between others. DFT's are from central differences of 0.03 Å, which soften the turning of an X–H, so that a free H₂'s or HF's reads up to about 200i cm⁻¹. "}, "known_errors": ["This sort of step missed our check against measurements. Against 4 measured apparent activation energies, of silanes with silica's OH and of water with Al–CH₃, with zero-point terms added, r²SCAN+rVV10 was off by 0.27 eV on average (31% of their mean size), and too low in 2. On the same structures the error was 0.26 eV (30%) in HSE06-D3(BJ), 0.28 eV (33%) in rev-vdW-DF2, 0.48 eV (56%) in RPBE. Of 5 differences over 0.3 eV between those cases, r²SCAN+rVV10 had the right sign in 3, and was off by 0.45 eV (55%) on average. One reference was measured in supercritical CO₂, and one is our slope through two measured rates. No barrier of a metal precursor, or on a nitride, was checked. As a rough test of energies, one molecule's ligand exchanges in r²SCAN+rVV10 released this share of a whole cycle's measured heat, which includes the film's condensation: 72% for Al₂O₃. These checks, and any counts of repeated searches, are from calculations in our DFT code, another code. On our DFT code's structures for 81 cases, VASP's barriers and energies differed from that code's by a mean 0.016 eV in r²SCAN+rVV10 (1.4% of their mean size), by 0.009 eV or less in HSE06-D3(BJ) and RPBE (under 1%), and by 0.031 eV in rev-vdW-DF2 (3%). In the 38 quickest of 64 cases that were repeated whole, r²SCAN+rVV10's values differed by a median 0.013 eV (1%). But three of those searches ended with another path or site, and had values up to fourfold, or 1.5 eV, apart.", "In 97 random steps of this kind, searched with one potential, a second search with twice the tries found a path more than 0.1 eV lower, or one with no barrier, in 16, where barriers averaged 0.9 eV. Three slower ones hadn't ended, and neither search can find a mechanism that wasn't among its routes.", "In our DFT code, a finer k-mesh moved barriers and reaction energies by under 0.01 eV on average (under 1%), and by 0.17 eV at most.", "Energies are electronic ones, extrapolated to no smearing, with no zero-point, thermal or entropy terms and no spin–orbit coupling. They hold for this slab and coverage, and the slab's size wasn't varied for this case."], "doubts": ["Some of these results are doubtful; see the notes after them."], "reacting_bonds": {"site_and_mechanism": "at an OH bonded to one Si, with that group's own hydrogen, with H₂O passing the proton on", "bonds_to_form": ["H109–O118", "H119–Cl114", "Si113–O105"], "bonds_to_break": ["O118–H119", "O105–H109", "Si113–Cl114"]}, "outcome": "Two saddles were found on the path. The path's largest rise is from intermediate 1 to the products apart.", "values": [{"quantity": "barrier", "definition": "The energy of saddle 1 less that of the adsorbed complex. The path itself starts 0.05 eV above the latter, and no barrier between those two was calculated. The barrier leaves out saddle 2, since intermediate 1 already has the bonding of the path's end, but for which of some like atoms is which.", "eV": {"r²SCAN+rVV10": 0.77, "CCSD(T) on a cluster": 0.88, "HSE06-D3(BJ)": 0.81, "rev-vdW-DF2": 0.76, "RPBE": 1.12, "ωB97M-V on a cluster": 0.79}, "agreement": "The slab's 3 methods with dispersion span 0.05 eV, or 6% of r²SCAN+rVV10's value.", "zero_point_term_to_add_eV": {"r²SCAN+rVV10": -0.02}}, {"quantity": "saddle's energy from the gas", "definition": "The energy of saddle 1 less that of the reactants apart. It's negative where the saddle lies below the gas's level.", "eV": {"r²SCAN+rVV10": -0.43, "CCSD(T) on a cluster": -0.3, "HSE06-D3(BJ)": -0.42, "rev-vdW-DF2": -0.33, "RPBE": 1.0, "ωB97M-V on a cluster": -0.41}, "agreement": "The slab's 3 methods with dispersion agree on the sign, and span 0.10 eV, or 23% of r²SCAN+rVV10's value. RPBE, without dispersion, has the opposite sign to r²SCAN+rVV10.", "zero_point_term_to_add_eV": {"r²SCAN+rVV10": 0.1}}, {"quantity": "reverse barrier, with further reactions", "definition": "The energy of saddle 1 less that of intermediate 1. It's the largest such rise on the way back from the path's end. In RPBE, another of the path's saddles or minima gives a larger value, which is the one given. It isn't that of the equation as written, since other bonds have changed too (in intermediate 1, O97–H109 and H101–Cl114 formed, and O97–H101 parted).", "eV": {"r²SCAN+rVV10": 1.18, "CCSD(T) on a cluster": 1.29, "HSE06-D3(BJ)": 1.24, "rev-vdW-DF2": 1.13, "RPBE": 1.51, "ωB97M-V on a cluster": 1.17}, "agreement": "The slab's 3 methods with dispersion span 0.11 eV, or 9% of r²SCAN+rVV10's value.", "zero_point_term_to_add_eV": {"r²SCAN+rVV10": 0.05}}, {"quantity": "largest rise, with further reactions", "definition": "Each method's own largest rise from one state to a later one, between the reactants and the products, among the states that it calculated, but for saddle 2. In r²SCAN+rVV10 it's from intermediate 1 to the products apart. It isn't that of the equation as written, since other bonds have changed too (in intermediate 1, O97–H109 and H101–Cl114 formed, and O97–H101 parted).", "eV": {"r²SCAN+rVV10": 1.18, "CCSD(T) on a cluster": 0.97, "HSE06-D3(BJ)": 1.13, "rev-vdW-DF2": 1.12, "RPBE": 1.12, "ωB97M-V on a cluster": 1.01}, "agreement": "The slab's 3 methods with dispersion span 0.06 eV, or 5% of r²SCAN+rVV10's value.", "zero_point_term_to_add_eV": {"r²SCAN+rVV10": -0.17}}, {"quantity": "adsorption energy", "definition": "The energy of the adsorbed complex less that of the reactants apart. It's negative where the gas binds, before it reacts. Only places near the reacting sites were searched.", "eV": {"r²SCAN+rVV10": -1.21, "CCSD(T) on a cluster": -1.17, "HSE06-D3(BJ)": -1.23, "rev-vdW-DF2": -1.1, "RPBE": -0.12, "ωB97M-V on a cluster": -1.19}, "agreement": "The slab's 3 methods with dispersion agree on the sign, and span 0.13 eV, or 11% of r²SCAN+rVV10's value. RPBE, without dispersion, has the same sign as r²SCAN+rVV10.", "zero_point_term_to_add_eV": {"r²SCAN+rVV10": 0.12}}, {"quantity": "reaction energy", "definition": "The energy of the products apart less that of the reactants apart. It's negative where the step releases energy. The surface after was relaxed from this path's end, and may not be in its lowest form.", "eV": {"r²SCAN+rVV10": -0.43, "CCSD(T) on a cluster": -0.62, "HSE06-D3(BJ)": -0.52, "rev-vdW-DF2": -0.34, "RPBE": -0.05, "ωB97M-V on a cluster": -0.56}, "agreement": "The slab's 3 methods with dispersion agree on the sign, and span 0.18 eV, or 42% of r²SCAN+rVV10's value. RPBE, without dispersion, has the same sign as r²SCAN+rVV10.", "zero_point_term_to_add_eV": {"r²SCAN+rVV10": -0.12}}, {"quantity": "reaction energy to the lowest product found", "definition": "The same equation's energy, to the lowest product of a separate search over sites and conformers, which a learned potential proposed and DFT relaxed. No path to that product was calculated. This case's series take this value. Its route or site, before it relaxed: at an OH bonded to one Si, with that group's own hydrogen, with H₂O passing the proton on. In it O98 is bonded to Si113 and Si74; Si113 is bonded to O98, Cl116, Cl115 and Cl117.", "eV": {"r²SCAN+rVV10": -0.53, "HSE06-D3(BJ)": -0.63, "rev-vdW-DF2": -0.47, "RPBE": -0.05}, "agreement": "The slab's 3 methods with dispersion agree on the sign, and span 0.16 eV, or 30% of r²SCAN+rVV10's value. RPBE, without dispersion, has the same sign as r²SCAN+rVV10."}, {"quantity": "reaction energy before anything leaves", "definition": "The energy of the path's end less that of the reactants apart.", "eV": {"r²SCAN+rVV10": -1.48, "CCSD(T) on a cluster": -1.39, "HSE06-D3(BJ)": -1.51, "rev-vdW-DF2": -1.34, "RPBE": -0.5, "ωB97M-V on a cluster": -1.41}, "agreement": "The slab's 3 methods with dispersion agree on the sign, and span 0.17 eV, or 11% of r²SCAN+rVV10's value. RPBE, without dispersion, has the same sign as r²SCAN+rVV10.", "zero_point_term_to_add_eV": {"r²SCAN+rVV10": 0.04}}, {"quantity": "desorption energy of what leaves", "definition": "The energy of the products apart less that of the path's end. It includes the surface's relaxation afterwards, and no barrier to it was searched for.", "eV": {"r²SCAN+rVV10": 1.05, "CCSD(T) on a cluster": 0.77, "HSE06-D3(BJ)": 0.99, "rev-vdW-DF2": 1.0, "RPBE": 0.45, "ωB97M-V on a cluster": 0.85}, "agreement": "The slab's 3 methods with dispersion agree on the sign, and span 0.06 eV, or 6% of r²SCAN+rVV10's value. RPBE, without dispersion, has the same sign as r²SCAN+rVV10.", "zero_point_term_to_add_eV": {"r²SCAN+rVV10": -0.15}}], "rate_constants": {"about": "log₁₀ of rates in s⁻¹ over one saddle at one site, by harmonic transition-state theory. Each takes its method's energies, and r²SCAN+rVV10's quantum vibrations of the atoms that the zero-point terms cover, with those under 50 cm⁻¹ raised to that. The spread is that of the methods with dispersion. It isn't the whole error, since tunnelling, other paths, anharmonic motion and the other atoms' entropy are left out. None is given where a barrier is too low for the theory, or from a molecule that the method binds by under 3kT. They haven't been checked against measurements, and aren't rates of growth or etching.", "tables": [{"of": "From the adsorbed complex over saddle 1. The molecule can desorb instead, so this doesn't rank gases by how readily they react. Another stretch of the step rises by more than this barrier, so the whole step can be slower.", "rates": [{"celsius": 100, "log10_per_second": {"r²SCAN+rVV10": 1.3, "CCSD(T) on a cluster": -0.1, "HSE06-D3(BJ)": 0.7, "rev-vdW-DF2": 1.4, "RPBE": null, "ωB97M-V on a cluster": 1.1}, "spread_in_decades": 1.5}, {"celsius": 200, "log10_per_second": {"r²SCAN+rVV10": 3.4, "CCSD(T) on a cluster": 2.3, "HSE06-D3(BJ)": 2.9, "rev-vdW-DF2": 3.5, "RPBE": null, "ωB97M-V on a cluster": 3.2}, "spread_in_decades": 1.2}, {"celsius": 300, "log10_per_second": {"r²SCAN+rVV10": 4.7, "CCSD(T) on a cluster": 3.8, "HSE06-D3(BJ)": 4.4, "rev-vdW-DF2": 4.8, "RPBE": null, "ωB97M-V on a cluster": 4.6}, "spread_in_decades": 1.0}, {"celsius": 400, "log10_per_second": {"r²SCAN+rVV10": 5.7, "CCSD(T) on a cluster": 4.9, "HSE06-D3(BJ)": 5.4, "rev-vdW-DF2": 5.7, "RPBE": null, "ωB97M-V on a cluster": 5.6}, "spread_in_decades": 0.8}]}]}, "notes": ["Where two minima follow each other on the path, the saddle between them wasn't located. They can differ in conformation or in bonding.", "HSE06-D3(BJ)'s exact exchange is on VASP's coarser grid (PRECFOCK = Fast). "], "states": {"about": "All of these are r²SCAN+rVV10's, unless a key names another method. An atom's number is its place in the cell, and a bonded neighbour is any atom within about 1.3 times the sum of the covalent radii, which at a saddle can be a mere contact. Energies count from the surface before the step, with any arriving gas far away. An imaginary wavenumber is from DFT's curvature along a direction that the optimiser's model gave, so its size is roughly a lower limit. Stiff vibrations are the harmonic ones above 1300 cm⁻¹, of the atoms around the reacting bonds alone. A slab's gap and edges are those of the whole thin slab at its k-points, surface states and underside included, so they aren't the material's own. Where a molecule has no bound empty level, its LUMO is a state of its box. The dipole is the whole cell's, and is positive where its positive end is on top. Bader's charges are from VASP's smooth valence density, in basins that critic2 found, and in tests lay up to 0.23 e from those of our DFT code (about 6% of Si's, and 10% of H's). ", "in_order": [{"state": "the surface before the step", "is": "a minimum", "lengths_Å": {"O105–H109": 0.96}, "stiff_vibrations_per_cm": [3696, 3772], "bonded_neighbours_Å": {"O105": "H109 0.96, Si81 1.63", "H109": "O105 0.96"}, "bader_charges_e": {"O105": -1.47, "H109": 0.68}, "gap_eV": {"r²SCAN+rVV10": 6.71, "HSE06-D3(BJ)": 7.75}, "band_edges_from_the_vacuum_eV": {"r²SCAN+rVV10": {"highest_filled": -8.31, "lowest_empty": -1.59}, "HSE06-D3(BJ)": {"highest_filled": -9.19, "lowest_empty": -1.44}}, "dipole_e_Å": -0.1}, {"state": "the first arriving gas", "is": "a molecule of SiCl₄", "lengths_Å": {"Si113–Cl114": 2.02}, "bonded_neighbours_Å": {"Si113": "Cl115 2.02, Cl117 2.02, Cl116 2.02, Cl114 2.02", "Cl114": "Si113 2.02"}, "bader_charges_e": {"Si113": 2.91, "Cl114": -0.73}, "homo_lumo_gap_eV": {"r²SCAN+rVV10": 7.12, "HSE06-D3(BJ)": 7.92}}, {"state": "the second arriving gas", "is": "a molecule of H₂O", "lengths_Å": {"O118–H119": 0.96}, "stiff_vibrations_per_cm": [1629, 3778, 3882], "bonded_neighbours_Å": {"O118": "H119 0.96, H120 0.96", "H119": "O118 0.96"}, "bader_charges_e": {"O118": -1.25, "H119": 0.62}, "homo_lumo_gap_eV": {"r²SCAN+rVV10": 7.19, "HSE06-D3(BJ)": 7.95}}, {"state": "the adsorbed complex", "is": "a minimum off the path, the lowest that was found with the gas whole, which may lie at another site", "energy_eV": -1.21, "lengths_Å": {"H119–Cl114": 2.89, "O118–H119": 0.96, "Si113–Cl114": 2.04, "O118–H109": 1.79, "H120–O97": 1.8}, "stiff_vibrations_per_cm": [1633, 3419, 3549, 3706, 3825], "bonded_neighbours_Å": {"O97": "H101 0.97, Si73 1.64", "H109": "O105 0.97", "Si113": "Cl117 2.01, Cl115 2.02, Cl116 2.02, Cl114 2.04", "Cl114": "Si113 2.04", "O118": "H119 0.96, H120 0.98", "H119": "O118 0.96", "H120": "O118 0.98"}, "bader_charges_e": {"O97": -1.48, "H109": 0.7, "Si113": 2.89, "Cl114": -0.73, "O118": -1.33, "H119": 0.67, "H120": 0.68, "sum over the atoms from the gas": 0.03}, "gap_eV": {"r²SCAN+rVV10": 6.37, "HSE06-D3(BJ)": 7.44}, "dipole_e_Å": 0.13}, {"state": "the path's start", "is": "a minimum", "energy_eV": -1.16, "lengths_Å": {"H109–O118": 1.84, "H119–Cl114": 5.02, "Si113–O105": 3.55, "O118–H119": 0.96, "O105–H109": 0.98, "Si113–Cl114": 2.03}}, {"state": "saddle 1", "is": "a saddle", "energy_eV": -0.43, "lengths_Å": {"H109–O118": 1.48, "H119–Cl114": 3.71, "Si113–O105": 2.0, "O118–H119": 0.96, "O105–H109": 1.05, "Si113–Cl114": 2.13}, "angles_deg": {"H119–O118–H109": 110, "O105–H109–O118": 168, "O118–H119–Cl114": 58, "Si113–Cl114–H119": 67, "H109–O105–Si113": 106, "Cl114–Si113–O105": 82}, "stiff_vibrations_per_cm": [1464, 1603, 2351, 3488, 3756, 3795], "bonded_neighbours_Å": {"O105": "H109 1.05, Si81 1.67, Si113 2.00", "H109": "O105 1.05", "Si113": "O105 2.00, Cl116 2.06, Cl117 2.09, Cl115 2.11, Cl114 2.13", "Cl114": "Si113 2.13", "O118": "H119 0.96, H120 0.98", "H119": "O118 0.96"}, "bader_charges_e": {"O105": -1.55, "H109": 0.69, "Si113": 2.9, "Cl114": -0.71, "O118": -1.32, "H119": 0.68}, "gap_eV": {"r²SCAN+rVV10": 5.15, "HSE06-D3(BJ)": 6.05}, "dipole_e_Å": -0.35}, {"state": "intermediate 1", "is": "a minimum", "energy_eV": -1.61, "lengths_Å": {"H109–O118": 1.53, "H119–Cl114": 3.59, "Si113–O105": 1.61, "O118–H119": 0.97, "O105–H109": 3.72, "Si113–Cl114": 4.1}, "stiff_vibrations_per_cm": [1302, 1629, 2090, 2779, 3494, 3748], "bonded_neighbours_Å": {"O105": "Si113 1.61, Si81 1.64", "H109": "O97 1.02", "Si113": "O105 1.61, Cl117 2.02, Cl115 2.03, Cl116 2.03", "Cl114": "H101 1.34", "O118": "H119 0.97, H120 0.98", "H119": "O118 0.97"}, "bader_charges_e": {"O105": -1.61, "H109": 0.71, "Si113": 3.0, "Cl114": -0.46, "O118": -1.3, "H119": 0.65}, "gap_eV": {"r²SCAN+rVV10": 6.36, "HSE06-D3(BJ)": 7.23}, "dipole_e_Å": -0.16, "other_bonds_since_the_reactants": "O97–H109 and H101–Cl114 formed, and O97–H101 parted"}, {"state": "intermediate 2", "is": "a minimum", "energy_eV": -1.42, "lengths_Å": {"H109–O118": 0.97, "H119–Cl114": 1.65, "Si113–O105": 1.61, "O118–H119": 1.14, "O105–H109": 2.99, "Si113–Cl114": 3.92}}, {"state": "saddle 2", "is": "a saddle", "energy_eV": -1.33, "lengths_Å": {"H109–O118": 0.97, "H119–Cl114": 1.44, "Si113–O105": 1.61, "O118–H119": 1.37, "O105–H109": 3.29, "Si113–Cl114": 4.08}, "angles_deg": {"H119–O118–H109": 106, "O105–H109–O118": 116, "O118–H119–Cl114": 178, "Si113–Cl114–H119": 73, "H109–O105–Si113": 84, "Cl114–Si113–O105": 70}, "stiff_vibrations_per_cm": [1661, 3445, 3504, 3731], "bonded_neighbours_Å": {"O105": "Si113 1.61, Si81 1.64", "H109": "O118 0.97", "Si113": "O105 1.61, Cl117 2.03, Cl115 2.03, Cl116 2.03", "Cl114": "H119 1.44", "O118": "H109 0.97, H120 0.98", "H119": "Cl114 1.44"}, "bader_charges_e": {"O105": -1.61, "H109": 0.67, "Si113": 3.0, "Cl114": -0.58, "O118": -1.28, "H119": 0.51}, "gap_eV": {"r²SCAN+rVV10": 5.85, "HSE06-D3(BJ)": 6.7}, "dipole_e_Å": -0.21}, {"state": "the path's end", "is": "a minimum", "energy_eV": -1.48, "lengths_Å": {"H109–O118": 0.97, "H119–Cl114": 1.41, "Si113–O105": 1.59, "O118–H119": 1.41, "O105–H109": 3.79, "Si113–Cl114": 5.18}, "stiff_vibrations_per_cm": [1411, 1669, 3372, 3445, 3716], "bonded_neighbours_Å": {"O105": "Si113 1.59, Si81 1.62", "H109": "O118 0.97", "Si113": "O105 1.59, Cl115 2.02, Cl117 2.03, Cl116 2.04", "Cl114": "H119 1.41", "O118": "H109 0.97, H120 0.99", "H119": "Cl114 1.41"}, "bader_charges_e": {"O105": -1.62, "H109": 0.66, "Si113": 3.01, "Cl114": -0.57, "O118": -1.28, "H119": 0.5}, "gap_eV": {"r²SCAN+rVV10": 5.86, "HSE06-D3(BJ)": 6.7}, "dipole_e_Å": -0.18}, {"state": "the surface after the step", "is": "a minimum", "lengths_Å": {"Si113–O105": 1.59}, "stiff_vibrations_per_cm": [3854], "bonded_neighbours_Å": {"O105": "Si113 1.59, Si81 1.62", "Si113": "O105 1.59, Cl116 2.01, Cl117 2.03, Cl115 2.04"}, "bader_charges_e": {"O105": -1.62, "Si113": 3.01}, "gap_eV": {"r²SCAN+rVV10": 6.51, "HSE06-D3(BJ)": 7.53}, "band_edges_from_the_vacuum_eV": {"r²SCAN+rVV10": {"highest_filled": -7.98, "lowest_empty": -1.48}, "HSE06-D3(BJ)": {"highest_filled": -8.9, "lowest_empty": -1.37}}, "dipole_e_Å": 0.06}, {"state": "the first leaving gas", "is": "a molecule of HCl", "lengths_Å": {"H119–Cl114": 1.28}, "stiff_vibrations_per_cm": [2974], "bonded_neighbours_Å": {"Cl114": "H119 1.28", "H119": "Cl114 1.28"}, "bader_charges_e": {"Cl114": -0.3, "H119": 0.3}, "homo_lumo_gap_eV": {"r²SCAN+rVV10": 7.79, "HSE06-D3(BJ)": 8.31}}, {"state": "the second leaving gas", "is": "a molecule of H₂O", "lengths_Å": {"H109–O118": 0.96}, "stiff_vibrations_per_cm": [1635, 3779, 3883], "bonded_neighbours_Å": {"H109": "O118 0.96", "O118": "H120 0.96, H109 0.96"}, "bader_charges_e": {"H109": 0.61, "O118": -1.23}, "homo_lumo_gap_eV": {"r²SCAN+rVV10": 7.2, "HSE06-D3(BJ)": 7.96}}]}, "structures": {"about": "Positions in Å of the reacting groups and the atoms that hold them, with the vacuum along +z. The slab is periodic in its plane, so two bonded atoms may be printed a cell apart. The minima and saddles are r²SCAN+rVV10's.", "the path's start": "Si81 5.07 12.30 12.79; O105 4.75 11.64 14.24; H109 5.40 11.01 14.62; Si113 4.25 13.99 16.85; Cl114 2.58 12.86 16.60; Cl115 3.96 15.21 18.44; Cl116 5.83 12.78 17.24; Cl117 4.58 15.09 15.20; O118 6.36 9.61 15.32; H119 6.30 9.51 16.27; H120 7.23 9.24 15.05", "saddle 1": "Si81 5.17 12.29 12.84; O105 5.06 11.71 14.40; H109 5.73 10.94 14.65; Si113 4.10 12.17 16.09; Cl114 3.34 10.20 15.86; Cl115 2.72 12.59 17.62; Cl116 5.86 12.19 17.15; Cl117 3.85 14.05 15.20; O118 6.57 9.91 15.28; H119 7.04 10.29 16.03; H120 7.17 9.25 14.87", "saddle 2": "Si81 5.11 12.27 12.80; O105 4.90 11.81 14.36; H109 6.94 10.07 16.27; Si113 4.67 12.67 15.70; Cl114 4.06 8.71 16.48; Cl115 2.86 12.29 16.51; Cl116 6.11 12.21 17.05; Cl117 4.76 14.66 15.32; O118 6.82 9.11 16.24; H119 5.48 8.90 16.34; H120 7.26 8.80 15.42", "the path's end": "Si81 5.10 12.31 12.76; O105 4.92 11.62 14.22; H109 6.98 9.53 16.62; Si113 4.48 11.73 15.74; Cl114 5.37 6.68 16.51; Cl115 3.37 10.12 16.28; Cl116 6.14 11.77 16.92; Cl117 3.43 13.43 16.09; O118 7.39 8.65 16.55; H119 6.38 7.66 16.56; H120 7.83 8.62 15.67"}, "notes_on_the_results": {"doubts": ["By intermediate 1, O97–H109 and H101–Cl114 formed, and O97–H101 parted too. The equation doesn't show that, and the energies include it."]}, "run_times": ["search for the step's paths with the learned potential PET-MAD and D3(BJ) (120 atoms): 9,605 s on 16 vCPUs (AMD EPYC).", "first guesses at the step's saddles with the learned potential PET-MAD and D3(BJ) (120 atoms): 422 s on 16 vCPUs (AMD EPYC).", "searches for saddles and their ends with a learned potential, and not DFT, 3 runs (120 atoms): 68 to 480 s each on one shared H100.", "relaxations with a learned potential, and not DFT, 2 runs (115 to 120 atoms): 20 to 26 s each on one shared H100.", "checks of the proposed structures with the learned potential PET-MAD and D3(BJ), 2 runs (120 atoms): 40 to 328 s each on 8 vCPUs (AMD EPYC).", "search for the lowest product with the learned potential PET-MAD and D3(BJ) (120 atoms): 683 s on 16 vCPUs (AMD EPYC).", "single points of a molecule or a capped cluster in HSE06-D3(BJ), ωB97M-V, r²SCAN+rVV10, in a triple-zeta basis, in PySCF, 6 runs (2 to 15 atoms): 7 to 122 s each on 8 vCPUs (AMD EPYC, Intel Xeon).", "CCSD(T) of a molecule or a capped cluster in a triple-zeta basis, with MP2 in a quadruple-zeta one, in PySCF, 5 runs (2 to 12 atoms): 6 to 49 s each on 8 vCPUs (AMD EPYC, Intel Xeon).", "single points of a molecule or a capped cluster in HSE06-D3(BJ), ωB97M-V, r²SCAN+rVV10, in a triple-zeta basis, in PySCF, 5 runs (20 atoms): 146 to 164 s each on 16 vCPUs (Intel Xeon).", "CCSD(T) of a molecule or a capped cluster in a triple-zeta basis, with MP2 in a quadruple-zeta one, in PySCF, 6 runs (15 to 20 atoms): 383 to 1,840 s each on 16 vCPUs (Intel Xeon)."]}